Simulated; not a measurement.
{"formula": "ZrNb2P", "space_group": "Cmcm", "property": "orbital make-up of the electronic states", "method": {"name": "r²SCAN, with Löwdin's projections of the states", "program": "our DFT code", "known_error": "In our tests on 61 crystals, our DFT code and VASP agreed within 0.05 eV on a centre and 1 point on a share nine times in ten, but another choice of orbitals often changes a share by 10 to 60% of itself, and typically moves a centre by 0.1 eV, or by 0.3 for an early metal's d and 0.7 for a metal's p."}, "notes": ["Our DFT code projects the states on free atoms' orbitals, made orthogonal by Löwdin's method, and our own script averages over energy, so counts and shares are approximate.", "A shell's centre is the mean energy of the middle 80% of its filled states, over all its element's atoms, and its marks are the means around their 10% and 90% points. Its count includes its share of the bonds, so a formally empty shell has one too.", "Energies are from the Fermi level, and states are counted down to −17 eV. A shell may have gaps between its marks, so its centre is a mean and needn't be a level. Weight in a distant band can pull a mark far out, and the centre too.", "Densities of states are of both spins, and are converged to about 5%, except beside narrow peaks and in dips. Those at the Fermi level are averaged over about 0.1 eV, so beside a steep edge they take in its tail.", "The rest of the states lies in shells that aren't named, such as most elements' outer s, or in no orbital, as between the atoms. Most metals' empty p shells aren't projected on, so their neighbours' counts and shares take in part of that weight."], "structure": {"cell": {"a": 3.536, "b": 9.983, "c": 8.027}, "sites": [["Zr", "4c", 0, 0.0416, 0.25], ["Nb", "8f", 0, 0.3497, 0.0535], ["P", "4c", 0, 0.7549, 0.25]], "relaxed_in": "r²SCAN", "starting_structure": "a calculated one from the Alexandria database"}, "values": {"filled_shells": {"Zr 4d": {"electrons_per_atom": 3.0, "centre_eV": -1.75, "lower_mark_eV": -5.0, "upper_mark_eV": -0.5}, "Nb 4d": {"electrons_per_atom": 4.3, "centre_eV": -2.03, "lower_mark_eV": -5.5, "upper_mark_eV": -0.5}, "P 3p": {"electrons_per_atom": 3.6, "centre_eV": -4.56, "lower_mark_eV": -5.7, "upper_mark_eV": -2.1}}, "states_at_the_fermi_level_per_eV_per_atom": 0.41, "mean_states_per_eV_per_atom_in_ranges_from_the_fermi_level": {"−1.5 to 0 eV": 1.02, "−0.3 to 0 eV": 0.51, "0 to 0.3 eV": 0.34, "0 to 1.5 eV": 0.54}, "shares_at_the_fermi_level_percent": {"Nb 4d": 65, "Zr 4d": 25, "P 3p": 3, "the rest": 8}, "states_at_the_fermi_level_per_eV_per_atom_of_its_element": {"Zr 4d": 0.41, "Nb 4d": 0.53, "P 3p": 0.045}}, "ground_state": {"method": "r²SCAN", "program": "our DFT code", "energy_above_hull_meV_per_atom": 31, "magnetic_order": "none"}, "repeats": [{"of": "the analysis of the shells", "report": ["Our own script projected VASP's r²SCAN states of our DFT code's structure on free atoms' orbitals, made orthogonal by Löwdin's method, so counts and shares are approximate.", "Filled states per atom, of the shells that this analysis covers, with their centre, and in brackets their mean energies around the 10% and the 90% mark: Zr 4d, 3.1 electrons at −1.76 eV (−5.07 to −0.46); Nb 4d, 4.3 electrons at −2.04 eV (−5.51 to −0.52); P 3p, 3.6 electrons at −4.55 eV (−5.72 to −2.09).", "Energies are from the Fermi level, and states are counted down to −17 eV. A shell may have gaps between its marks, and a little weight in a distant band can pull either one far out."]}, {"of": "the analysis of the Fermi level", "report": ["Our own script projected VASP's r²SCAN states of our DFT code's structure on free atoms' orbitals, made orthogonal by Löwdin's method, so counts and shares are approximate.", "States at the Fermi level, per eV and per atom of each element: Zr 4d 0.406, Nb 4d 0.534 and P 3p 0.045. So the states there are 25% Zr 4d, 65% Nb 4d, 3% P 3p and 8% in other orbitals.", "All the states, of both spins, per eV and atom: 0.412 at the Fermi level. Below it they average 0.509 over 0.3 eV and 1.025 over 1.5 eV, and above it 0.337 and 0.536.", "Within 1.5 eV of the Fermi level, and averaged over about 0.1 eV, that density is highest (1.40) at −1.30 eV, and stays above half of that from −2.53 to −0.38 eV, which reaches beyond those 1.5 eV. It is lowest (0.31) at +0.25 eV."]}], "notes_on_the_results": {"notes": ["Within 1.5 eV of the Fermi level the density of states, per eV and atom and averaged over about 0.1 eV, is highest (1.41) at −1.30 eV. It stays above half of that from −2.53 to −0.38 eV, which reaches beyond those 1.5 eV. Within 1.5 eV of the Fermi level it is lowest (0.31) at +0.25 eV."]}, "run_times": {"this_property": ["Our DFT code, r²SCAN single point with density of states (8 atoms, 605 k-points, 3,200-point k-mesh for the density of states): 14 s on 16 vCPUs (AMD EPYC)."]}}